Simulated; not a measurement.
{"formula": "CuAl0.233Rh0.767O2", "space_group": "R-3m", "property": "random alloy", "of": {"alloy": "CuAl1-xRhxO2", "x": 0.767}, "method": {"name": "r²SCAN on a special quasirandom cell of 120 atoms, at 0 K and without the entropy of mixing; the gap is HSE06's without spin–orbit coupling, self-consistent on one k-point, plus what a dense mesh adds in the end members, and with degenerate band edges averaged", "program": "The DFT code, and icet 4.0 for the arrangement"}, "notes": ["The distances are means over each shared site's 6 nearest atoms.", "The formation energy is relative to fcc Cu, fcc Al, fcc Rh and O₂ molecules.", "r²SCAN binds monovalent Cu in oxides too weakly against divalent Cu and the metal, by about 0.1 eV for each Cu atom in our test against measurement. So it makes Cu₂O unstable against CuO and Cu, though the real one is stable.", "Coordinates of k are in the reciprocal axes of the conventional cell."], "caution": "Some of these results are doubtful; see the notes after them.", "structure": {"cell": {"a": 3.029, "c": 17.013}, "sites": [["Cu", "3a", 0, 0, 0], [{"Al": 0.233, "Rh": 0.767}, "3b", 0, 0, 0.5], ["O", "6c", 0, 0, 0.1076]], "relaxed_in": "r²SCAN", "starting_structure": "one between the relaxed CuAlO2 and CuRhO2, both begun in the structure of CuAlO2, which is a calculated one from the Materials Project"}, "values": {"band_gap_eV": 2.55, "band_gap_with_spin_orbit_eV": 2.55, "gap_type": null, "bowing_at_this_x_eV": null, "end_members_gaps_in_this_structure_eV": {"CuAlO2": 3.49, "CuRhO2": 2.25}, "mixing_energy_meV_per_atom": 2.3, "interaction_parameter_eV_per_shared_site": 0.052, "formation_energy_eV_per_atom": -1.146, "density_g_per_cm3": 6.66, "volume_Å3_per_atom": 11.26, "volume_above_vegards_law_percent": 0.0, "mean_nearest_neighbour_distances_Å": {"Al–O": 1.92, "Rh–O": 2.05}}, "ground_state": {"method": "r²SCAN", "program": "dft", "energy_above_hull_meV_per_atom": 2}, "notes_on_the_results": {"notes": ["The conduction bottom has only 41% of its weight near k = (0, 0.32, 0.95), unlike an end member's, so the gap counts as neither direct nor indirect. It may be narrower in a larger cell.", "The bowing has no value, since a band edge is unlike the end members'. Taken as they stand, the gaps would give 1.27 eV.", "That figure is of the gap from near k = (0.27, 0.37, 1) to near k = (0, 0.32, 0.95), which is 4.52 eV in CuAlO2 and 2.25 in CuRhO2.", "The structure is the supercell's average, in CuAlO2's symmetry, and the atoms lie up to 0.19 Å from its sites. A learned potential took the relaxation's first steps, and DFT finished it."], "on_the_method": {"known_error": "In our tests on 13 compounds of Ru, Rh or Os without moments, to which it gave under 2.3 eV, HSE06's gap was always wider than the measured one, by 0.35 eV on average."}}, "run_times": {"this_property": ["r²SCAN single point, 9 runs: from 3 s (4 atoms, 200 k-points, light settings) to 9 s (4 atoms, 240 k-points) on 4 vCPUs, summing to 53 s.", "r²SCAN relaxation, 2 runs (4 atoms, 256 k-points): 5 s (6 steps) and 7 s (4 steps) on 4 vCPUs.", "r²SCAN relaxation (120 atoms, 2×2×2 k-mesh, 4 steps): 1.9 min on 16 vCPUs (AMD EPYC).", "r²SCAN single point with band energies, 7 runs (4 atoms): from 4 s (256 k-points, bands at 35 k-points) to 7 s (30 k-points, bands at 9 k-points) on 4 vCPUs, summing to 38 s.", "r²SCAN single point with band energies (120 atoms, 1 k-point, bands at 24 k-points): 2.4 min on 16 vCPUs (AMD EPYC).", "The learned potential PET-MAD, first guess at the structure, which DFT may not use (4 atoms): 16 s on 4 vCPUs (AMD EPYC).", "The learned potential PET-MAD, relaxations of the shaken end members, with the choice of their supercell (120 atoms): 65 s on 4 vCPUs (AMD EPYC).", "HSE06 single point with band energies, 4 runs (4 atoms, bands at 9 k-points): from 8 s (30 k-points) to 12 s (432 k-points) on 16 vCPUs (AMD EPYC), summing to 42 s.", "icet and the learned potential PET-MAD, search for a special quasirandom structure, and its relaxation to start DFT from (120 atoms): 62 s on 4 vCPUs (AMD EPYC).", "r²SCAN+SOC single point with band energies, 2 runs (4 atoms, 30 k-points, bands at 9 k-points): 4 to 7 s each on 4 vCPUs (AMD EPYC).", "HSE06 single point with unfolded bands (120 atoms, 1 k-point, bands at 5 k-points): 80 min on 16 vCPUs (AMD EPYC).", "Together these used 23 vCPU-hours.", "Its runs, timed or not, include those on its pure end members."]}}